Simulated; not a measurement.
{"formula": "Al2O3", "space_group": "Cmcm", "property": "infrared spectrum", "method": {"name": "r²SCAN, from the harmonic vibrations at Γ and the Born charges", "program": "dft", "known_error": "In our tests of r²SCAN on 200 measured infrared and Raman lines of 41 crystals, half of the frequencies were within 1.6% and nine in ten within 7%, soft ones worst, but no intensity was compared with a measurement."}, "notes": ["By symmetry, the optical modes are 4Ag + 3B1g + B2g + 4B3g, seen in Raman spectra alone; 5B1u + 5B2u + 3B3u, seen in infrared spectra alone; and 2Au, seen in neither.", "Only a few kinds of bond are examined in naming a mode's motion, so it may also stretch others.", "The lines are at their harmonic, transverse frequencies. Stability away from Γ wasn't calculated. Intensities are areas, averaged over directions and for a mole of the formula as it's written. A relative one has the largest as 100, and is null where symmetry forbids the line. Brackets give the direction of the field that is absorbed. Only the main shares of the kinetic energy are given.", "The remaining notes are on the crystal's structure and ground state.", "The gap in r²SCAN is typically 20 to 30% too narrow, by our tests."], "structure": {"cell": {"a": 2.648, "b": 8.848, "c": 6.977}, "sites": [["Al", "4a", 0, 0, 0], ["Al", "4c", 0, 0.2456, 0.25], ["O", "4c", 0, 0.893, 0.25], ["O", "8f", 0, 0.3656, 0.5782]], "relaxed_in": "r²SCAN", "starting_structure": "a calculated one from the Open Quantum Materials Database"}, "values": {"infrared_active_lines": 13, "strongest_line_cm-1": 518, "its_intensity_km_per_mol": 1334, "total_intensity_km_per_mol": 4446, "highest_polar_longitudinal_frequency_cm-1": 918, "lines": [{"frequency_cm-1": 86, "symmetry": "Au", "relative_intensity": null, "raman_active": false, "kinetic_energy": "O 58%, Al 42%"}, {"frequency_cm-1": 95, "symmetry": "B1u (∥ c)", "relative_intensity": 66, "raman_active": false, "kinetic_energy": "Al 63%, O 37%"}, {"frequency_cm-1": 168, "symmetry": "B1g", "relative_intensity": null, "raman_active": true, "kinetic_energy": "Al 77%, O 23%"}, {"frequency_cm-1": 228, "symmetry": "B3u (∥ a)", "relative_intensity": 12, "raman_active": false, "kinetic_energy": "Al 76%, O 24%"}, {"frequency_cm-1": 242, "symmetry": "B3g", "relative_intensity": null, "raman_active": true, "kinetic_energy": "O 57%, Al 43%"}, {"frequency_cm-1": 285, "symmetry": "B1u (∥ c)", "relative_intensity": 32, "raman_active": false, "kinetic_energy": "Al 65%, O 35%"}, {"frequency_cm-1": 323, "symmetry": "Ag", "relative_intensity": null, "raman_active": true, "kinetic_energy": "Al 61%, O 39%"}, {"frequency_cm-1": 361, "symmetry": "B3g", "relative_intensity": null, "raman_active": true, "kinetic_energy": "O 68%, Al 32%"}, {"frequency_cm-1": 362, "symmetry": "B1u (∥ c)", "relative_intensity": 3, "raman_active": false, "kinetic_energy": "O 58%, Al 42%"}, {"frequency_cm-1": 369, "symmetry": "B2g", "relative_intensity": null, "raman_active": true, "kinetic_energy": "O 100%", "motion": "stretches Al–O"}, {"frequency_cm-1": 390, "symmetry": "B2u (∥ b)", "relative_intensity": 12, "raman_active": false, "kinetic_energy": "Al 78%, O 22%"}, {"frequency_cm-1": 421, "symmetry": "B1g", "relative_intensity": null, "raman_active": true, "kinetic_energy": "O 97%"}, {"frequency_cm-1": 437, "symmetry": "B2u (∥ b)", "relative_intensity": 74, "raman_active": false, "kinetic_energy": "O 61%, Al 39%"}, {"frequency_cm-1": 501, "symmetry": "Au", "relative_intensity": null, "raman_active": false, "kinetic_energy": "Al 58%, O 42%", "motion": "stretches Al–O"}, {"frequency_cm-1": 518, "symmetry": "B3u (∥ a)", "relative_intensity": 100, "raman_active": false, "kinetic_energy": "Al 53%, O 47%", "motion": "stretches Al–O"}, {"frequency_cm-1": 532, "symmetry": "Ag", "relative_intensity": null, "raman_active": true, "kinetic_energy": "O 64%, Al 36%"}, {"frequency_cm-1": 538, "symmetry": "B1g", "relative_intensity": null, "raman_active": true, "kinetic_energy": "O 80%, Al 20%", "motion": "stretches Al–O"}, {"frequency_cm-1": 544, "symmetry": "B3u (∥ a)", "relative_intensity": 3, "raman_active": false, "kinetic_energy": "O 82%, Al 18%"}, {"frequency_cm-1": 574, "symmetry": "B1u (∥ c)", "relative_intensity": 10, "raman_active": false, "kinetic_energy": "Al 53%, O 47%"}, {"frequency_cm-1": 612, "symmetry": "B2u (∥ b)", "relative_intensity": 6, "raman_active": false, "kinetic_energy": "Al 53%, O 47%"}, {"frequency_cm-1": 616, "symmetry": "Ag", "relative_intensity": null, "raman_active": true, "kinetic_energy": "O 99%"}, {"frequency_cm-1": 635, "symmetry": "B3g", "relative_intensity": null, "raman_active": true, "kinetic_energy": "O 94%"}, {"frequency_cm-1": 638, "symmetry": "B1u (∥ c)", "relative_intensity": 0, "raman_active": false, "kinetic_energy": "O 77%, Al 23%", "motion": "stretches Al–O"}, {"frequency_cm-1": 667, "symmetry": "B2u (∥ b)", "relative_intensity": 8, "raman_active": false, "kinetic_energy": "O 59%, Al 41%"}, {"frequency_cm-1": 720, "symmetry": "B3g", "relative_intensity": null, "raman_active": true, "kinetic_energy": "O 81%, Al 19%", "motion": "stretches Al–O"}, {"frequency_cm-1": 748, "symmetry": "Ag", "relative_intensity": null, "raman_active": true, "kinetic_energy": "O 98%", "motion": "stretches Al–O"}, {"frequency_cm-1": 783, "symmetry": "B2u (∥ b)", "relative_intensity": 8, "raman_active": false, "kinetic_energy": "O 64%, Al 36%", "motion": "stretches Al–O"}]}, "ground_state": {"method": "r²SCAN", "program": "dft", "energy_above_hull_meV_per_atom": 294, "magnetic_order": "none"}, "notes_on_the_results": {"notes": ["The Born charges, as means over directions and each element's atoms, are 3.09 for Al and −2.06 for O.", "The remaining notes are on the crystal's structure and ground state.", "The crystal lies 294 meV per atom above another structure of this formula, a measured one (COD 2300448) in space group R-3c."]}, "run_times": {"this_property": ["r²SCAN DFPT Γ-point phonons, permittivity and Born charges with their ground state (10 atoms, 120 k-points, further k-points of its own for the field's response): 7 s on 16 vCPUs (AMD EPYC)."]}}